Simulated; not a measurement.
{"formula": "Cs3Fe2Cl8", "space_group": "C2/m", "property": "orbital make-up of the electronic states", "method": {"name": "r²SCAN+U+rVV10 (U = 2.5 eV on Fe), with Löwdin's projections of the states", "program": "our DFT code", "known_error": "In our tests on eleven compounds of Cr to Ni, VASP's U, which acts on other orbitals than our DFT code's, gave the d states 1 to 9 points more of the valence edge, in one made the lowest empty state another band's, and moved the d states' centre up by up to 0.4 eV and the anion's p down by up to 0.6 in the five where those were compared, while another choice of orbitals often changes a share by 10 to 60% of itself."}, "notes": ["Our DFT code projects the states on free atoms' orbitals, made orthogonal by Löwdin's method, and our own script averages over energy, so counts and shares are approximate.", "A shell's centre is the mean energy of the middle 80% of its filled states, over all its element's atoms, and its marks are the means around their 10% and 90% points. Its count includes its share of the bonds, so a formally empty shell has one too.", "Energies are from the Fermi level, and states are counted down to −12 eV, or −17 for Cs 5p and Cl 3p. A shell may have gaps between its marks, so its centre is a mean and needn't be a level. Weight in a distant band can pull a mark far out, and the centre too.", "The U lowers the filled states of the shell that it acts on and raises the empty ones, so these figures depend on its size.", "Densities of states are of both spins, and are converged to about 5%, except beside narrow peaks and in dips. Those at the Fermi level are averaged over about 0.1 eV, so beside a steep edge they take in its tail.", "The empty d shell of Cs isn't projected on, though those of Ca, Sr and Ba are. So the other atoms' figures take in part of that weight, and can read up to about a fifth higher than they would beside one of those three.", "The rest of the states lies in shells that aren't named, such as most elements' outer s, or in no orbital, as between the atoms. Most metals' empty p shells aren't projected on, so their neighbours' counts and shares take in part of that weight.", "These states are calculated without spin–orbit coupling, which would split Cs 5p.", "The remaining notes are on the crystal's structure and ground state.", "r²SCAN+U+rVV10 can choose the wrong magnetic order, or give one to a crystal that really has none.", "With a U, an order of the d orbitals can distort a crystal far more than it really does."], "caution": "The crystal's structure or ground state is in some doubt; see the notes after the results.", "values": {"filled_shells": {"Cs 5p": {"electrons_per_atom": 6.0, "centre_eV": -7.73, "lower_mark_eV": -7.9, "upper_mark_eV": -7.4}, "Fe 3d": {"electrons_per_atom": 6.0, "centre_eV": -5.6, "lower_mark_eV": -6.7, "upper_mark_eV": -1.6}, "Cl 3p": {"electrons_per_atom": 5.7, "centre_eV": -3.02, "lower_mark_eV": -4.7, "upper_mark_eV": -2.1}}, "states_at_the_fermi_level_per_eV_per_atom": 0.76, "mean_states_per_eV_per_atom_in_ranges_from_the_fermi_level": {"−1.5 to 0 eV": 0.053, "−0.3 to 0 eV": 0.26, "0 to 0.3 eV": 0.25, "0 to 1.5 eV": 0.05}, "shares_at_the_fermi_level_percent": {"Fe 3d": 80, "Cl 3p": 18, "the rest": 1}, "states_at_the_fermi_level_per_eV_per_atom_of_its_element": {"Fe 3d": 3.96, "Cl 3p": 0.22}}, "structure": {"cell": {"a": 12.488, "b": 7.157, "c": 10.155, "beta": 113.35}, "sites": [["Cs", "2a", 0, 0, 0], ["Cs", "4i", 0.2068, 0, 0.6205], ["Fe", "4i", 0.4089, 0, 0.2246], ["Cl", "4i", 0.2656, 0, 0.3068], ["Cl", "4i", 0.3288, 0, 0.9835], ["Cl", "8j", 0.0225, 0.2476, 0.3128]], "relaxed_in": "r²SCAN+U+rVV10 (U = 2.5 eV on Fe)", "starting_structure": "a calculated one from the Alexandria database"}, "ground_state": {"method": "r²SCAN+U+rVV10", "program": "our DFT code", "energy_above_hull_meV_per_atom": 48, "magnetic_order": "ferromagnetic", "kind_of_order_is_decided_in_this_method": false}, "notes_on_the_results": {"notes": ["Within 1.5 eV of the Fermi level the density of states, per eV and atom and averaged over about 0.1 eV, is highest (0.76) at the Fermi level. It stays above half of that from −0.08 to +0.08 eV. Unaveraged, it is under 0.002, as in a gap or a very light band, from about −1.63 to −0.08 eV.", "The remaining notes are on the crystal's structure and ground state.", "The crystal's relaxation began in space group R-3m with 13 atoms in the primitive cell, and didn't keep that symmetry.", "The magnetic order is undecided, since the lowest states are too close to rank with confidence.", "The electrons with a U may settle in several states, and this is the lowest that a search found in this cell.", "The crystal comes out as a metal with its U, which suits insulators: a U favours moments, and an order of charges or orbitals that would open a gap can be missed."]}, "run_times": {"this_property": ["Our DFT code, r²SCAN+U+rVV10 single point with density of states (13 atoms, 144 k-points, 1,008-point k-mesh for the density of states, spin-polarised): 1.9 min on 16 vCPUs (AMD EPYC)."]}}